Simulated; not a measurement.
{"formula": "YSn3", "space_group": "Amm2", "property": "plasma frequency and Fermi velocity", "method": {"name": "r²SCAN", "program": "The DFT code and BoltzTraP2 26.3.1", "known_error": "In our tests on 28 metals, its plasma frequencies missed the measured ones by 13% in the median and were mostly too high, most of all in the magnets Fe and FeSn, at 1.7 and 2.6 times the measured."}, "notes": ["BoltzTraP2 interpolated the bands from 1145 irreducible k-points. The sums over the Fermi surface are at 300 K, without spin–orbit coupling. The plasma frequency is Drude's, unscreened. All electrons are taken to have one mean free path λ, which isn't calculated. Correlations that make electrons heavier are left out.", "The remaining notes are on the crystal's structure and ground state.", "A real form can lie above another if it is made at high pressure or temperature. DFT can also misrank two forms, as r²SCAN puts rutile above anatase, and hcp Co above bcc.", "r²SCAN puts grey tin, the reference for Sn, about 0.1 eV per atom too far below white tin, the metal (against the real difference in Mehl et al., arXiv:2010.07168). So a metal's formation energy can be about 0.1 eV too high for each Sn atom, as our fit to measured intermetallics also finds, with a wide scatter. That changes its energy above the hull only where elemental Sn is a competing phase."], "caution": "The crystal's structure or ground state is in some doubt; see the notes after the results.", "values": {"plasma_frequency_eV": 4.46, "rms_fermi_velocity_1e5_m_per_s": 6.83, "resistivity_times_mean_free_path_1e-16_ohm_m2": 18.1, "lowest_plasma_frequency_eV": 3.23, "highest_plasma_frequency_eV": 5.06, "resistivity_times_mean_free_path_along_best_axis_1e-16_ohm_m2": 14.2, "resistivity_times_mean_free_path_along_worst_axis_1e-16_ohm_m2": 29.6}, "structure": {"cell": {"a": 4.415, "b": 4.407, "c": 22.212}, "sites": [["Y", "2a", 0, 0, 0], ["Y", "2b", 0.5, 0, 0.2726], ["Sn", "2a", 0, 0, 0.1509], ["Sn", "2a", 0, 0, 0.3875], ["Sn", "2a", 0, 0, 0.7644], ["Sn", "2b", 0.5, 0, 0.526], ["Sn", "2b", 0.5, 0, 0.6581], ["Sn", "2b", 0.5, 0, 0.8881]], "relaxed_in": "r²SCAN", "starting_structure": "a calculated one from the Materials Project"}, "ground_state": {"method": "r²SCAN", "program": "dft", "energy_above_hull_meV_per_atom": 118, "magnetic_order": "none"}, "notes_on_the_results": {"notes": ["The plasma frequency is 5.06 eV along b, 4.85 along a and 3.23 along c, with a root mean square of 4.46.", "The resistivity times λ is 14.2 × 10⁻¹⁶ Ω m² along b, 16.2 along a and 29.6 along c, with a harmonic mean of 18.1.", "The remaining notes are on the crystal's structure and ground state.", "Another structure of this formula, one built by analogy with a form of YGe₃, in space group Cmcm, lies 113 meV per atom below the crystal."]}, "run_times": {"this_property": ["r²SCAN single point with band energies (8 atoms, 243 k-points, bands at 85 k-points): 30 s on 4 vCPUs (AMD EPYC).", "r²SCAN single point with band energies, 6 runs (8 atoms, 243 k-points): from 14 s (bands at 176 k-points) to 46 s (bands at 1,145 k-points) on 16 vCPUs, summing to 2.3 min.", "BoltzTraP2, band interpolation and Boltzmann transport, 4 runs (8 atoms, 5 bands): from 5 s (85 irreducible k-points) to 11 s (1,145 irreducible k-points) on 4 vCPUs, summing to 32 s.", "Together these used 41 vCPU-minutes."]}}